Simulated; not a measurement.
{"formula": "ScNi3", "space_group": "R-3m", "property": "magnetocrystalline anisotropy and orbital moments", "method": {"name": "r²SCAN with spin–orbit coupling, in the projected form, by second variation, summed by tetrahedra, without the spins' canting", "program": "dft", "known_error": "On 20 ferromagnetic metals in our tests, given their measured structures and orders, it had the measured easy direction for 16 and the anisotropy constant within a factor of two for 10, but another order can reverse its sign. r²SCAN has no unique form for spins that can tilt. On 60 random magnets with small cells, in the DFT code but with smearing, older PAW data and coarser k-meshes, the spin–orbit part in its multicollinear form, which we trust less, differed from the projected form's by a median of 21%, and had the other sign for 6."}, "notes": ["The anisotropy is for 0 K, and includes the dipolar energy. We haven't tested the orbital moments against measurements.", "An element's sites are numbered as they come in the structure."], "caution": "The crystal's structure or ground state is in some doubt; see the notes after the results.", "structure": {"cell": {"a": 4.773, "c": 23.52}, "sites": [["Sc", "3a", 0, 0, 0], ["Sc", "6c", 0, 0, 0.1393], ["Ni", "3b", 0, 0, 0.5], ["Ni", "6c", 0, 0, 0.3337], ["Ni", "18h", 0.1651, 0.8349, 0.25]], "relaxed_in": "r²SCAN", "starting_structure": "a calculated one from the Alexandria database"}, "values": {"anisotropy_constant_MJ_per_m3": -0.38, "anisotropy_energy_meV_per_magnetic_atom": -0.041, "easy_plane_at_right_angles_to": "c", "direction_is_clear_of_the_k_point_error": true, "spin_magnetisation_T": 0.15, "orbital_moments_μB": {"spins along c": {"Sc1": -0.005, "Sc2": -0.003, "Ni1": 0.011, "Ni2": 0.017, "Ni3": 0.02}, "spins along a": {"Sc1": -0.004, "Sc2": -0.004, "Ni1": 0.011, "Ni2": 0.028, "Ni3": 0.021}}}, "ground_state": {"method": "r²SCAN", "program": "dft", "energy_above_hull_meV_per_atom": 0, "magnetic_order": "ferromagnetic"}, "notes_on_the_results": {"notes": ["Spin–orbit coupling is added to the collinear state by second variation. In r²SCAN the spin moments within atomic spheres are Sc1 −0.08, Sc2 −0.08, Ni1 0.20, Ni2 0.34, Ni3 0.31 μB.", "The spins lie in the plane at right angles to c. Along c they cost 0.041 meV per magnetic atom more, so K = −0.379 MJ/m³, to within about 0.073 from the k-points and how they are summed.", "In meV per magnetic atom, the energy along a less that along c is made of −0.0250 from spin–orbit coupling in second variation with smearing, −0.0157 from removing the smearing and +0.0001 from the dipolar fields between the atoms (without a sample's shape). Half the change in each element's spin–orbit energy is Sc +0.0001, Ni −0.0247. That splits what two elements cause together equally between them, and would add up to the first part if second order were exact. The shares leave out what removing the smearing adds, so they are at best a rough guide to which element causes the anisotropy.", "Orbital moments are means over a site's atoms, projected on orthogonalised (Löwdin) atomic orbitals, in second variation, and positive where parallel to the atom's spin.", "The anisotropy field 2|K|/M would be 6.2 T, but no field, magnetic hardness or energy product is given as a value where μ₀M is under 0.2 T.", "The dipolar part is summed over the spin density of the run without spin–orbit coupling. It leaves out each atom's field on itself, taking an atom to be all the points that lie nearest to it.", "In its projected form, r²SCAN sees the spin density only along the direction that is being tested, so a tilt of the spins away from that direction has no exchange field. Symmetry lets the spins cant when they lie along some of these directions. The projected form leaves out the energy of that canting, which can exceed the whole anisotropy, and reverse its sign.", "The finest k-mesh has 6,912 points. The directions' energies are summed on it by tetrahedra, which have no smearing but converge more slowly with the k-mesh. The density, the spin and orbital moments and the elements' shares have a Gaussian smearing of 0.1 eV. The PAW data and the cutoff, of 528 eV, are the defaults of the DFT code.", "The remaining notes are on the crystal's structure and ground state.", "Learned potentials relaxed some other structures of this formula and put them higher, and DFT didn't calculate them, so one may still be lower.", "DFT often gives a metal weak moments that the real one lacks, so this one's may not be real."]}, "run_times": {"this_property": ["r²SCAN single point (12 atoms, 256 k-points, spin-polarised): 60 s on 4 vCPUs (Intel Xeon).", "NumPy and SciPy, dipolar sum over the spin density: 12 s on 4 vCPUs (Intel Xeon).", "r²SCAN single point with force-theorem magnetic anisotropy, continued from the converged state, 2 runs (12 atoms, 256 k-points, spin-polarised): 8.5 min (2,048-point k-mesh for the non-self-consistent bands) and 19 min (6,912-point k-mesh for the non-self-consistent bands) on 4 vCPUs (Intel Xeon).", "Together these used 1.9 vCPU-hours."]}}